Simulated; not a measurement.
{"series": "The Σ33 (118)[1-10] symmetric tilt boundary in bcc crystals", "what_changes": "the crystal", "about": "These values are gathered from the members' own records, and the series may have further members that aren't given here. A pair of members is compared in the methods that have both. The methods disagree on it if two put it in opposite orders, each by more than any stated margin, and it's otherwise too close to tell if one is within that margin. Signs are counted likewise. A percentage is null where the mean size is within the margin. Agreement between methods doesn't show that they're right.", "quantities": [{"quantity": "the boundary's energy, in J/m²", "methods_and_checks": [{"for": ["Mo", "Nb", "Ta", "W"], "about": "DFT at 0 K in the DFT code, on the lowest form that a search with potentials found, but for any that was set aside. r²SCAN relaxed it, and PBEsol and RPBE are single points, scaled to their own bulk volumes. The parted faces keep the boundary's repeat, with no larger reconstruction, and may keep part of the boundary. This sort missed its lab check, of clean boundaries in metals. The median of three of our higher-energy boundaries stood for a polycrystal. The energies were measured hot, and ours are at 0 K. Works of separation are unchecked."}, {"for": ["V"], "about": "DFT at 0 K in the DFT code, on the lowest form that a search with potentials found, but for any that was set aside. The parted faces keep the boundary's repeat, with no larger reconstruction, and may keep part of the boundary. This sort missed its lab check, of clean boundaries in metals. The median of three of our higher-energy boundaries stood for a polycrystal. The energies were measured hot, and ours are at 0 K. Works of separation are unchecked."}], "members": [{"member": "Mo", "r²SCAN": 1.986, "PBEsol": 1.928, "RPBE": 1.783}, {"member": "Nb", "r²SCAN": 0.962, "PBEsol": 1.052, "RPBE": 0.937}, {"member": "Ta", "r²SCAN": 1.241, "PBEsol": 1.278, "RPBE": 1.168}, {"member": "V"}, {"member": "W", "r²SCAN": 2.571, "PBEsol": 2.476, "RPBE": 2.296}]}, {"quantity": "the work of separation, in J/m²", "methods_and_checks": [{"for": ["Mo", "Nb", "Ta", "W"], "about": "DFT at 0 K in the DFT code, on the lowest form that a search with potentials found, but for any that was set aside. r²SCAN relaxed it, and PBEsol and RPBE are single points, scaled to their own bulk volumes. The parted faces keep the boundary's repeat, with no larger reconstruction, and may keep part of the boundary. This sort missed its lab check, of clean boundaries in metals. The median of three of our higher-energy boundaries stood for a polycrystal. The energies were measured hot, and ours are at 0 K. Works of separation are unchecked."}, {"for": ["V"], "about": "DFT at 0 K in the DFT code, on the lowest form that a search with potentials found, but for any that was set aside. The parted faces keep the boundary's repeat, with no larger reconstruction, and may keep part of the boundary. This sort missed its lab check, of clean boundaries in metals. The median of three of our higher-energy boundaries stood for a polycrystal. The energies were measured hot, and ours are at 0 K. Works of separation are unchecked."}], "members": [{"member": "Mo", "r²SCAN": 4.89, "PBEsol": 5.2, "RPBE": 4.2}, {"member": "Nb", "r²SCAN": 4.13, "PBEsol": 4.36, "RPBE": 3.54}, {"member": "Ta", "r²SCAN": 4.47, "PBEsol": 4.61, "RPBE": 3.81}, {"member": "V"}, {"member": "W", "r²SCAN": 5.86, "PBEsol": 6.02, "RPBE": 5.1}]}, {"quantity": "the excess volume, in Å³/Å²", "methods_and_checks": [{"for": ["Mo", "Nb", "Ta", "W"], "about": "DFT at 0 K in the DFT code, on the lowest form that a search with potentials found, but for any that was set aside. r²SCAN relaxed it, and PBEsol and RPBE are single points, scaled to their own bulk volumes. The parted faces keep the boundary's repeat, with no larger reconstruction, and may keep part of the boundary. This sort missed its lab check, of clean boundaries in metals. The median of three of our higher-energy boundaries stood for a polycrystal. The energies were measured hot, and ours are at 0 K. Works of separation are unchecked."}, {"for": ["V"], "about": "DFT at 0 K in the DFT code, on the lowest form that a search with potentials found, but for any that was set aside. The parted faces keep the boundary's repeat, with no larger reconstruction, and may keep part of the boundary. This sort missed its lab check, of clean boundaries in metals. The median of three of our higher-energy boundaries stood for a polycrystal. The energies were measured hot, and ours are at 0 K. Works of separation are unchecked."}], "members": [{"member": "Mo", "r²SCAN": 0.12}, {"member": "Nb", "r²SCAN": 0.08}, {"member": "Ta", "r²SCAN": 0.07}, {"member": "V"}, {"member": "W", "r²SCAN": 0.3}]}]}